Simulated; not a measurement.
{"formula": "LiTlAgBr3", "space_group": "P2_1/m", "property": "Bader charges", "method": {"name": "r²SCAN+rVV10, with Bader's analysis of the density", "program": "our DFT code", "known_error": "In our tests on over 100 crystals, our DFT code's and VASP's mean charges of an element differed by 0.01 e in the median, and by about 0.3 e at most, in perchlorates, where our DFT code's match a calculation with all the electrons."}, "notes": ["Sites are numbered by element in the order of the structure's list, and are given only where an element's atoms differ by 0.05 e or more.", "A Bader charge is not an oxidation state: in a salt it's usually smaller, and in an alloy it also counts how the atoms share the space.", "Our own script averages the atoms' charges, and gives any maximum of the density on a bond between two like atoms of a non-metal or metalloid to those atoms.", "The values leave out spin–orbit coupling.", "The remaining notes are on the crystal's structure and ground state.", "r²SCAN+rVV10 puts Cu's and Ag's filled d levels too high, so such a compound's gap is typically 1 to 2 eV too narrow, and can close."], "structure": {"cell": {"a": 8.419, "b": 4.088, "c": 9.835, "beta": 105.68}, "sites": [["Li", "2e", 0.1553, 0.25, 0.1123], ["Tl", "2e", 0.7114, 0.25, 0.2364], ["Ag", "2e", 0.5792, 0.25, 0.6001], ["Br", "2e", 0.036, 0.25, 0.8435], ["Br", "2e", 0.2425, 0.25, 0.4708], ["Br", "2e", 0.6154, 0.25, 0.8771]], "relaxed_in": "r²SCAN+rVV10", "starting_structure": "a calculated one from the Alexandria database"}, "values": {"mean_charges_e": {"Li": 0.91, "Tl": 0.68, "Ag": 0.42, "Br": -0.67}, "charges_of_unlike_sites_e": {"Br1": -0.8, "Br2": -0.52, "Br3": -0.69}, "mean_basin_volumes_Å3": {"Li": 4.1, "Tl": 30.4, "Ag": 20.3, "Br": 36.0}}, "ground_state": {"method": "r²SCAN+rVV10", "program": "our DFT code", "energy_above_hull_meV_per_atom": 42, "magnetic_order": "none"}, "run_times": {"this_property": ["Our DFT code, r²SCAN+rVV10 single point with Bader charges (12 atoms, 120 k-points): 15 s on 16 vCPUs (Intel Xeon)."]}}